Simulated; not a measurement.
{"formula": "NaRaBS3", "space_group": "C2/m", "property": "relaxed structure and formation energy", "method": {"name": "r²SCAN", "program": "dft", "known_error": "On compounds other than oxides and halides in our tests, it missed measured formation enthalpies by 0.06 eV per atom and volumes by 1.6% on average."}, "notes": ["A learned potential took the relaxation's first steps, and DFT finished it. No distortion of lower symmetry was looked for, except any that an order of spins or orbitals brings, so the crystal may be unstable against one.", "The values with spin–orbit coupling rest on a further run, with no atom moved. All the others leave it out.", "The hull is built from a list of measured and predicted phases of these elements, in the same method. Most of those were relaxed by a learned potential and then loosely by DFT, which in a few left the potential's cell as it was.", "A label such as Na1 counts that element's sites, in the structure's order.", "Our list of phases has no other structure of this formula, so none was compared.", "Nearly all the compounds of Ra from which the hull is built are copies of like elements' compounds, so a missing competing phase is likelier than usual.", "Radium has no stable isotope, so this crystal is radioactive.", "The gap in r²SCAN is typically 20 to 30% too narrow, by our tests."], "structure": {"cell": {"a": 11.763, "b": 6.817, "c": 7.344, "beta": 102.32}, "sites": [["Na", "2a", 0, 0, 0], ["Na", "2c", 0, 0, 0.5], ["Ra", "4i", 0.3367, 0, 0.2669], ["B", "4i", 0.3311, 0, 0.7476], ["S", "4i", 0.1929, 0, 0.8228], ["S", "8j", 0.1005, 0.2702, 0.2944]], "relaxed_in": "r²SCAN", "before_relaxation": {"source": "a guess, made by putting other elements into another crystal's structure, with its cell estimated from like compounds, by learned potentials and a fit to DFT's volumes", "space_group": "C2/m", "cell": {"a": 11.901, "b": 6.933, "c": 7.097, "beta": 98.81}, "sites": [["Na", "2a", 0, 0, 0], ["Na", "2c", 0, 0, 0.5], ["Ra", "4i", 0.3417, 0, 0.2494], ["B", "4i", 0.3282, 0, 0.7464], ["S", "4i", 0.1856, 0, 0.8088], ["S", "8j", 0.1009, 0.2728, 0.2845]]}}, "values": {"formation_energy_eV_per_atom": -1.457, "energy_above_hull_meV_per_atom": 0, "cohesive_energy_eV_per_atom": 4.39, "band_gap_eV": 2.76, "gap_is_direct": false, "least_direct_gap_eV": 2.98, "density_g_per_cm3": 4.11, "volume_Å3_per_atom": 23.97, "magnetic_order": "none", "formation_energy_with_spin_orbit_eV_per_atom": -1.456, "band_gap_with_spin_orbit_eV": 2.76, "least_direct_gap_with_spin_orbit_eV": 2.99, "dimensions_of_bonding": 3, "is_polar": false, "nearest_neighbours_Å": {"B–S": 1.82, "Na–S": 2.8, "Ra–S": 3.34}, "neighbours": {"Na1": "6 S (2 at 2.85 and 4 at 2.89 Å) [NaS₆ octahedron, angles 79 to 101°]", "Na2": "6 S (4 at 2.80 and 2 at 2.91 Å) [NaS₆ octahedron, angles 82 to 98°]", "Ra": "9 S at 3.34 to 3.52 Å", "B": "3 S (2 at 1.82 and 1 at 1.83 Å)", "S1": "1 B at 1.83 Å, 2 Na at 2.85 and 2.91 Å and 3 Ra (1 at 3.34 and 2 at 3.47 Å)", "S2": "1 B at 1.82 Å, 2 Na at 2.80 and 2.89 Å and 3 Ra (1 at 3.38, 1 at 3.44 and 1 at 3.52 Å)"}, "shortest_distances_of_other_pairs_Å": {"Ra–B": 3.54, "Na–Na": 3.67}, "lowest_mixture_of_other_formulas": [{"formula": "Ra7B4S13", "space_group": "C2/c", "share_of_atoms": 0.533, "formation_energy_eV_per_atom": -1.675, "structure_is_by_analogy": true}, {"formula": "Na3BS3", "space_group": "C2/c", "share_of_atoms": 0.389, "formation_energy_eV_per_atom": -1.13, "structure_is_from": "the Materials Project"}, {"formula": "RaB2S4", "space_group": "Cc", "share_of_atoms": 0.078, "formation_energy_eV_per_atom": -1.132, "structure_is_by_analogy": true}], "energy_above_that_mixture_meV_per_atom": -36}, "notes_on_the_results": {"notes": ["Through its 6 S, Na1 shares faces with 2 Na and 2 Ra, edges with 4 Ra, and corners with 4 Ra and 6 B. Through its 6 S, Na2 shares faces with 2 Na and 4 Ra, edges with 2 Ra, and corners with 2 Ra and 6 B. Through its 9 S, Ra shares faces with 3 Na and 1 Ra, edges with 3 Na, 4 Ra and 4 B, and corners with 3 Na, 6 Ra and 1 B. Through its 3 S, B shares edges with 4 Ra, and corners with 6 Na and 1 Ra.", "The formation energy is relative to bcc Na, bcc Ra, α-rhombohedral B and orthorhombic S₈.", "The relaxed crystal is itself among the listed phases, one built by analogy with a form of NaBaBS₃.", "No moments survive from a start with parallel spins.", "The band gap is indirect, from Γ to the zone-boundary point k = (1, 0, −0.5). The least direct gap lies at a point near k = (0.22, 0, −0.43). Here k is in the reciprocal axes of the conventional cell."]}, "run_times": {"relaxation_and_ground_state": ["The learned potential PET-MAD, first guess at the structure, which DFT may not use (12 atoms): 11 s on 4 vCPUs (Intel Xeon).", "r²SCAN single point, 3 runs (12 atoms): from 19 s (24 k-points) to 41 s (36 k-points, spin-polarised) on 4 vCPUs (Intel Xeon), summing to 92 s.", "r²SCAN relaxation (12 atoms, 36 k-points, 8 steps): 1.7 min on 4 vCPUs (Intel Xeon).", "r²SCAN single point with band energies (12 atoms, 36 k-points, bands at 76 k-points): 10 s on 16 vCPUs (Intel Xeon).", "r²SCAN single point with band energies (12 atoms, 36 k-points, bands at 42 k-points): 28 s on 4 vCPUs (Intel Xeon).", "r²SCAN+SOC single point with band energies (12 atoms, 24 k-points, bands at 13 k-points): 35 s on 16 vCPUs (Intel Xeon).", "Together these used 28 vCPU-minutes."]}}